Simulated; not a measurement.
{"formula": "SrLaI4", "space_group": "C2/c", "property": "optical response and colour of a metal", "method": {"name": "r²SCAN+rVV10", "program": "dft", "known_error": "In our tests on 21 metals, its reflectance near 633 nm missed the measured one by 4 percentage points in the median, but by 19 to 28 in copper, TiN and AuAl₂, and in an earlier test by 38 in VN."}, "notes": ["The spectrum is that of independent particles, without local fields or spin–orbit coupling. The free electrons' damping isn't calculated, but taken as 0.1 eV. The transitions between bands are smeared by 0.1 eV, and their lifetimes, which would smooth peaks and dips, are left out.", "A reflectance is a flat surface's at normal incidence, and the colour is that of its mirror reflection in daylight. They and ε are means over polarisations. The film is free-standing and has that mean ε, and the sunlight is AM1.5G. The sphere is far smaller than the wavelength, and a value for a range is a mean over photon energy. The dip is the lowest clear local minimum from 390 to 750 nm, and its place is only rough.", "The lowest plasmon is taken as the first energy at which ε₁ rises through zero with an ε₂ under 2, or under 5 if that zero is sharp. The strongest peak of energy loss can lie far higher."], "caution": "The crystal's structure or ground state is in some doubt; see the notes after the results.", "structure": {"cell": {"a": 10.236, "b": 14.862, "c": 7.437, "beta": 124.59}, "sites": [["Sr", "4e", 0, 0.1357, 0.25], ["La", "4e", 0, 0.5001, 0.25], ["I", "8f", 0.1234, 0.321, 0.5925], ["I", "8f", 0.1936, 0.0626, 0.7631]], "relaxed_in": "r²SCAN+rVV10", "starting_structure": "a measured one from the Crystallography Open Database"}, "values": {"unscreened_plasma_energy_of_free_electrons_eV": 1.6, "least_unscreened_plasma_energy_over_polarisations_eV": 0.07, "polarisation_of_plasmon_and_onset": "in the direction in which the crystal conducts best", "lowest_plasmon_eV": 1.04, "interband_onset_eV": 1.15, "width_of_clear_window_above_plasmon_eV": 0.12, "reflectance_percent": {"450 nm": 12, "550 nm": 12, "633 nm": 15, "650 nm": 17}, "permittivity_at_633_nm": {"ε1": 3.5, "ε2": 1.7}, "dip_in_reflectance": {"wavelength_nm": 480, "reflectance_percent": 11}, "interband_ε2": {"0.5 eV": 0.65, "0.75 eV": 0.65, "1 eV": 0.6, "1.25 eV": 1.2, "1.5 eV": 2.6, "2 eV": 1.5, "3 eV": 0.22, "5 eV": 5.2}, "colour_CIELAB": {"L*": 42, "a*": 3, "b*": 1, "C*": 3}, "sunlight_absorbed_by_an_opaque_piece_percent": 81, "daylight_through_a_10_nm_film_percent": 89, "width_of_hyperbolic_range_eV": 0.67, "absorption_of_a_small_sphere_in_water_um2_per_um3": {"400 to 700 nm": 4.7, "700 to 1350 nm": 5.5}, "mean_interband_ε2_from_800_to_2500_nm": 1.1}, "ground_state": {"method": "r²SCAN+rVV10", "program": "dft", "energy_above_hull_meV_per_atom": 0, "magnetic_order": "none"}, "notes_on_the_results": {"notes": ["The free electrons' plasma energy is 1.60 eV (2.8 along c, 0.1 perpendicular to the bc plane and 0.1 along b). The plasmon is given for light polarised in the direction in which the crystal conducts best. With the transitions between bands, the lowest plasmon lies at 1.04 eV, where that polarisation's ε₁ rises through zero and ε₂, with the free electrons' part, is 1.2.", "Up to 8 eV, the mean ε₂ of the transitions between bands has local peaks of 2.6 at 1.5 eV and 8.8 at 6.1 eV. For light polarised in the direction in which the crystal conducts best, the ε₂ of the transitions between bands first reaches 1 at 1.15 eV. It stays under 1 from the plasmon up to 1.15 eV, which is a clear window of 0.12 eV.", "Between 0.5 and 5 eV, a small sphere of it in water absorbs with its most prominent peak at 0.89 eV, where its cross-section for each volume is 21 μm² per μm³ and ε is −3.4 + 1.5i for the polarisation that absorbs most. The sphere's plasmon needs ε₁ near −3.5 and a small ε₂.", "From 0.3 eV, the lowest energy that is looked at, to 0.97 eV the crystal is hyperbolic: ε₁ is negative for one polarisation and positive for another, and in both larger in size than ε₂. The loss matters least at 0.50 eV, where ε is −25 + 6.7i along c and 5.5 + 0.34i along b. Its upper end is set by the negative ε₁, and just beyond it ε is −1.2 + 1.3i along c.", "Its free electrons move almost only along one direction. Such a metal often opens a gap by a Peierls distortion, which needs a larger cell or less symmetry than the relaxation allows. r²SCAN+rVV10 misplaces the f levels of La, so the transitions from or to them are unreliable.", "The remaining notes are on the crystal's structure and ground state.", "The ground state's bands, in r²SCAN+rVV10, touch or overlap only slightly, and that functional can close a real gap."]}, "run_times": {"this_property": ["r²SCAN+rVV10 single point with independent-particle optics (12 atoms, 80 k-points, 156 empty bands): 3.2 h on 16 vCPUs (AMD EPYC)."]}}